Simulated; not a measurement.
{"formula": "MgCu2Al5", "space_group": "Immm", "property": "electric field gradients and quadrupole couplings", "method": {"name": "r²SCAN", "program": "dft", "known_error": "In our tests on 74 crystals, 83 quadrupole couplings of various elements lay typically 10% from the measured ones, and within 25% four times in five, though small ones can be far off."}, "notes": ["The gradients are for atoms at rest. Vzz is the tensor's principal value of largest size. A coupling is the size of eQVzz/h, for the isotope's tabulated quadrupole moment Q (Stone, IAEA, INDC(NDS)-0833, 2021). A site's number counts its element's sites in the structure's order."], "caution": "Some of these results are doubtful; see the notes after them.", "values": {"sites": {"Mg": {"Vzz_1e21_V_per_m2": 0.61, "asymmetry": 0.67, "isotope": "25Mg", "quadrupole_coupling_size_MHz": 2.95, "highest_NQR_line_MHz": 0.825}, "Cu": {"Vzz_1e21_V_per_m2": 1.84, "asymmetry": 0.94, "Vzz_axis": "along a", "isotope": "63Cu", "quadrupole_coupling_size_MHz": 9.81, "highest_NQR_line_MHz": 5.58}, "Al1": {"Vzz_1e21_V_per_m2": -0.97, "asymmetry": 0.54, "isotope": "27Al", "quadrupole_coupling_size_MHz": 3.42, "highest_NQR_line_MHz": 0.977}, "Al2": {"Vzz_1e21_V_per_m2": -1.5, "asymmetry": 0.82, "isotope": "27Al", "quadrupole_coupling_size_MHz": 5.31, "highest_NQR_line_MHz": 1.45}}}, "structure": {"cell": {"a": 3.037, "b": 8.024, "c": 10.118}, "sites": [["Mg", "2a", 0, 0, 0], ["Cu", "4j", 0.5, 0, 0.2445], ["Al", "2d", 0.5, 0, 0.5], ["Al", "8l", 0, 0.2181, 0.3609]], "relaxed_in": "r²SCAN", "starting_structure": "a calculated one from the Alexandria database"}, "ground_state": {"method": "r²SCAN", "program": "dft", "energy_above_hull_meV_per_atom": 85, "magnetic_order": "none"}, "notes_on_the_results": {"notes": ["By Löwdin's projections, Cu's d orbitals hold 9.71 electrons, and dxy + dx²−y² − (dxz + dyz)/2 − dz² is −0.05, with z along the axis of Vzz. These counts move charge from anions to cations, so they compare only between sites with like neighbours, and to about 0.03 electron. A positive imbalance makes Vzz more positive, but uneven p orbitals, which aren't counted, often outweigh it.", "At Mg, Al1 and Al2, a coarser mesh of k-points may change the gradient by up to a quarter, or by 0.04 × 10²¹ V/m² where it is small.", "Where the asymmetry is near 1, Vzz's sign and axis say little.", "The remaining notes are on the crystal's structure and ground state.", "Started from a learned potential's guess instead, DFT relaxes the crystal into another form, with space group Immm and 16.30 Å³ per atom, which is 20 meV per atom lower, and which the energy above the hull doesn't count."]}, "run_times": {"this_property": ["r²SCAN single point with electric field gradients, 2 runs (8 atoms): 7 s (1,536 k-points) and 17 s (3,456 k-points) on 16 vCPUs (AMD EPYC).", "r²SCAN single point (8 atoms, 768 k-points): 22 s on 4 vCPUs (AMD EPYC).", "Together these used 7.9 vCPU-minutes."]}}